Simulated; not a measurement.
{"formula": "Y2ZnO4", "space_group": "C2/m", "property": "lattice thermal conductivity", "of": {"temperature_K": 600}, "method": {"name": "the phonons' Boltzmann equation with three-phonon, four-phonon and isotope scattering, and wave-like tunnelling between branches, on forces from r²SCAN", "program": "The DFT code, phono3py 4.13 and FourPhonon 1.3, with our own scripts for the force constants", "known_error": "In our tests near 300 K, some in PBEsol, crystals that were too anharmonic for this method or had imaginary modes came out at 0.3 to 4 times the measured value."}, "notes": ["The crystal is taken as perfectly ordered, and any mixing of its elements on one kind of site, as in a solid solution, would usually lower the conductivity, and greatly if their masses differ widely.", "An element's sites are numbered in the order in which the structure lists them.", "Wavevectors q are in the reciprocal axes of the conventional cell.", "The remaining notes are on the crystal's structure and ground state.", "The gap in r²SCAN is typically 20 to 30% too narrow, by our tests."], "caution": "Some of these results are doubtful; see the notes after them.", "values": {"conductivity_W_per_m_K": null}, "structure": {"cell": {"a": 13.357, "b": 3.541, "c": 9.724, "beta": 121.08}, "sites": [["Y", "4i", 0.1132, 0, 0.4517], ["Y", "4i", 0.3433, 0, 0.1874], ["Zn", "4i", 0.349, 0, 0.7898], ["O", "4i", 0.0809, 0, 0.6544], ["O", "4i", 0.2548, 0, 0.3677], ["O", "4i", 0.298, 0, 0.9326], ["O", "4i", 0.4546, 0, 0.7211]], "relaxed_in": "r²SCAN", "starting_structure": "a guess, made by putting other elements into another crystal's structure, and relaxing or resizing it with learned potentials"}, "ground_state": {"method": "r²SCAN", "program": "dft", "energy_above_hull_meV_per_atom": 63, "magnetic_order": "none"}, "notes_on_the_results": {"notes": ["The conductivity isn't settled, since at 600 K the calculated widths of its phonons are on average 17.0% of their frequencies, counting none as over 100%, and we trust this perturbation theory only up to 8%. Without four-phonon scattering, whose calculated rates are unsure once they are so high, the mean width would be 7.1%. The fitted force constants give no imaginary phonon.", "The solution itself came to 1.31 W/(m K), as a mean over directions. That and the figures below may be far off, and count as no values. In our tests, crystals that were too anharmonic mostly came out at 0.4 to 0.9 times their measured conductivities, but CuI at 4 times. The force constants were fitted to the forces in 100 randomly displaced supercells, with Born charges found by perturbation theory with r²SCAN.", "By direction, the solution came to 1.44 W/(m K) along a, 1.12 along b and 1.54 along c, and its principal values are 1.12, 1.23 and 1.58. The lowest lies along b.", "The heat capacity is 2.77 MJ/(m³ K). In displacements as large as classical thermal motion's, the cubic forces are 21% of the harmonic ones. The strongest bonds set that figure, which says little of a loosely held atom. Over all the modes, most of which carry little heat, the phonons' widths are on average 17.0% of their frequencies, and would be 7.1% without four-phonon scattering. Four-phonon collisions make 38% of the scattering of those that carry the heat.", "Half of the heat is carried by phonons below 127 cm⁻¹, and nine tenths below 429, in a spectrum that reaches 743. Half is carried by free paths of over 1.0 nm, in modes that hold 2.2% of the heat capacity. Half is carried by phonons that are faster than 2.6 km/s, and half by those that live longer than 0.43 ps. These medians follow whichever modes still carry the heat, so more scattering can raise them.", "By frequency, in steps of 100 cm⁻¹ from zero, the shares of the heat are 44, 25, 12, 7, 5 and 4%, with 2% above 600. By branch, counted from the lowest at each wavevector, the first 6 carry 7, 32, 3, 1, 3 and 2%, and the other 36 together 52%.", "These are the 8 modes with the largest shares of the heat on this mesh of 450 wavevectors, each with its number of equivalent wavevectors, its frequency, speed and lifetime, and their joint share: branch 2 at q = (0, 0, 1/5), ×2, 30 cm⁻¹, 3.7 km/s, 35 ps, 13.3%; branch 2 at q = (1/3, 0, 0), ×2, 38 cm⁻¹, 3.7 km/s, 23 ps, 9.4%; branch 2 at q = (0, 1/15, 0), ×2, 25 cm⁻¹, 3.9 km/s, 12 ps, 3.6%; branch 1 at q = (1/3, 0, −1/5), ×2, 28 cm⁻¹, 3.0 km/s, 10 ps, 2.7%; branch 2 at q = (1/3, 0, −1/5), ×2, 35 cm⁻¹, 3.7 km/s, 3.5 ps, 1.4%; branch 2 at q = (1/3, 1/15, −1/5), ×4, 36 cm⁻¹, 3.5 km/s, 2.4 ps, 1.4%; branch 2 at q = (1/3, 1/15, 0), ×4, 43 cm⁻¹, 3.7 km/s, 2.0 ps, 1.4%; branch 1 at q = (1/3, 1/15, −1/5), ×4, 32 cm⁻¹, 2.8 km/s, 2.7 ps, 1.0%. The modes nearest Γ also stand for the longer waves that the mesh misses, so their shares, and those of the lowest frequencies, depend on the mesh. The four-phonon rates are sampled at random, so the lifetime and share of a mode that is scattered mostly that way can be far off.", "It would be 65% higher without four-phonon scattering, the same with one isotope of each element, and the same by relaxation times, which treat every collision as resisting the flow. Tunnelling between modes gives 52% of it, or 0.68 W/(m K), which is left out of the shares of the heat above. Our own correction for the longest sound waves, which phono3py's mesh samples poorly, gives 7% of the conductivity. In grains of 100 nm, whose walls scatter every phonon, it is 1.20 W/(m K), or 92% as much. Of the heat in those grains, tunnelling aside, half is carried below 160 cm⁻¹ and nine tenths below 458, and the lowest three branches carry 30%. With the bulk crystal's tunnelling, the conductivity within such a grain is 1.33 W/(m K) along a, 1.09 along b and 1.37 along c. Tunnelling isn't calculated again for the mean values without four-phonon scattering, with one isotope of each element and in grains, but is held at 0.68 W/(m K).", "By the fitted force constants, the lowest optical mode at Γ is 54 cm⁻¹, moving the atoms mostly along b, with 85% of its kinetic energy on Zn and 13% on Y; and the lowest mode of the waves that double the cell, at q = (0, 0, 1/2), is 43 cm⁻¹, moving the atoms mostly along b, with 70% of its kinetic energy on Zn and 23% on Y (15% on Y2).", "At 600 K its phonons are strongly damped. Heat then also shifts their frequencies, which is left out, and can change the value by a third or more.", "A separate calculation of its harmonic spectrum, by frozen waves, found no imaginary mode at its own wavevectors."]}, "run_times": {"this_property": ["Drawing of randomly displaced supercells: 2 s on 4 vCPUs (AMD EPYC).", "r²SCAN single point, 74 runs: from 9 s (70 atoms, 4 k-points) to 23 s (70 atoms, 8 k-points) on 16 vCPUs (AMD EPYC), summing to 16 min.", "r²SCAN single point, 30 runs: from 20 s to 26 s (both of those: 42 atoms, 2×2×2 k-mesh) on 4 vCPUs (AMD EPYC), summing to 11 min.", "r²SCAN DFPT permittivity and Born charges with their ground state (14 atoms, 54 k-points, further k-points of its own for the field's response): 14 s on 16 vCPUs (AMD EPYC).", "phono3py and FourPhonon, phonon Boltzmann transport with three-phonon scattering and randomly sampled four-phonon processes, after a fit of force constants to given forces (14 atoms, 450 three-phonon q-points): 3.9 min on 16 vCPUs (AMD EPYC).", "Together these used 6.1 vCPU-hours."]}}